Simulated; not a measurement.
{"formula": "Y3AuS6", "space_group": "P-1", "property": "band gap under pressure", "method": {"name": "r²SCAN, from cells of slightly less and more volume with the shape and atoms relaxed, at 0 K", "program": "dft", "known_error": "In our tests of r²SCAN on nine mostly stiff crystals without moments, the gap's dE/d ln V was on average 1.0 eV from the measured one and its dE/dP 7 meV per GPa, though a soft crystal's error per GPa can be many times that."}, "notes": ["The slopes leave out spin–orbit coupling, which can change them."], "caution": "Some of these results are doubtful; see the notes after them.", "structure": {"cell": {"a": 4.182, "b": 6.691, "c": 8.486, "alpha": 88.7, "beta": 77.9, "gamma": 84.34}, "sites": [["Y", "1a", 0, 0, 0], ["Y", "2i", 0.3682, 0.5468, 0.2701], ["Au", "1b", 0, 0, 0.5], ["S", "2i", 0.1565, 0.6773, 0.5981], ["S", "2i", 0.172, 0.1694, 0.7052], ["S", "2i", 0.4436, 0.2635, 0.0324]], "relaxed_in": "r²SCAN", "starting_structure": "a calculated one from the Open Quantum Materials Database"}, "values": {"gap_slope_with_pressure_meV_per_GPa": 30.1, "gap_slope_with_log_volume_eV": -2.08, "least_direct_gap_slope_with_log_volume_eV": -0.58, "hydrostatic_bulk_modulus_GPa": 69.3}, "ground_state": {"method": "r²SCAN", "program": "dft", "energy_above_hull_meV_per_atom": 66, "band_gap_eV": 0.92, "band_gap_with_spin_orbit_eV": 0.94, "magnetic_order": "none"}, "notes_on_the_results": {"notes": ["With 2% less and more volume (steps of 0.02 in ln V), and the shape and atoms relaxed, the pressure changes by +1.43 and −1.34 GPa, which is a bulk modulus of 69.3 GPa. Each 1% of volume changes a by 0.43%, b by 0.17% and c by 0.34%, and the angles too.", "The r²SCAN gap changes by +41 meV when squeezed and by −43 meV when stretched, so dE/d ln V is −2.08 eV and dE/dP is 30.1 meV per GPa.", "The least direct gap changes by +8 meV when squeezed and by −15 meV when stretched, so its dE/d ln V is −0.58 eV and its dE/dP is 8.4 meV per GPa. The two sides differ, so that slope is rough.", "A slope of under 1 eV in the volume is within the method's error, so even its sign is unsure.", "The remaining notes are on the crystal's structure and ground state.", "At its size, the gap in r²SCAN is typically 20 to 40% too narrow, by our tests, and can be under half the real one."]}, "run_times": {"this_property": ["r²SCAN relaxation in a fixed cell, 11 runs (10 atoms, 192 k-points): from 14 s (3 steps) to 25 s (4 steps) on 16 vCPUs (AMD EPYC), summing to 3.7 min.", "r²SCAN single point with band energies, 3 runs (10 atoms, bands at 86 k-points): from 7 s (48 k-points) to 9 s (108 k-points) on 16 vCPUs (AMD EPYC), summing to 25 s.", "Together these used 66 vCPU-minutes."]}}